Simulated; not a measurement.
{"formula": "SrCaNi2In4", "space_group": "Amm2", "property": "relaxed structure and formation energy", "method": {"name": "r²SCAN", "program": "dft", "known_error": "On alloys and other crystals with few anions or none in our tests, it missed measured formation enthalpies by 0.05 eV per atom and volumes by 1.5% on average. Its competing phases and elements may have used any of our builds. Put on one zero, their energies agreed within 0.13 meV per atom in nine of ten, but about one magnetic run in fifty ended in another state."}, "notes": ["A learned potential took the relaxation's first steps, and DFT finished it. No distortion of lower symmetry was looked for, except any that an order of spins or orbitals brings, so the crystal may be unstable against one.", "The hull is built from a list of measured and predicted phases of these elements, in the same method. Most of those were relaxed by a learned potential and then loosely by DFT, which in a few left the potential's cell as it was.", "In our tests the cohesive energies of 22 transition metals missed by 0.4 eV per atom on average, and a compound carries its elements' errors in proportion.", "The states at the Fermi level are averaged over about 0.1 eV.", "A label such as Ni1 counts that element's sites, in the structure's order.", "Our list of phases has no other structure of this formula, so none was compared."], "structure": {"cell": {"a": 7.631, "b": 4.356, "c": 10.75}, "sites": [["Sr", "2a", 0, 0, 0], ["Ca", "2b", 0.5, 0, 0.1122], ["Ni", "2a", 0, 0, 0.277], ["Ni", "2b", 0.5, 0, 0.8368], ["In", "4c", 0.2002, 0, 0.7122], ["In", "4c", 0.3077, 0, 0.3989]], "relaxed_in": "r²SCAN", "before_relaxation": {"source": "a calculated one from the Open Quantum Materials Database", "space_group": "Amm2", "cell": {"a": 7.717, "b": 4.394, "c": 10.608}, "sites": [["Sr", "2a", 0, 0, 0], ["Ca", "2b", 0.5, 0, 0.1172], ["Ni", "2a", 0, 0, 0.2794], ["Ni", "2b", 0.5, 0, 0.8386], ["In", "4c", 0.2006, 0, 0.7109], ["In", "4c", 0.3071, 0, 0.4052]]}}, "values": {"formation_energy_eV_per_atom": -0.421, "energy_above_hull_meV_per_atom": 35, "cohesive_energy_eV_per_atom": 3.27, "band_gap_eV": 0.0, "states_at_fermi_level_per_eV_per_atom": 0.44, "unenhanced_sommerfeld_coefficient_mJ_per_K2_per_mol_of_atoms": 1.04, "density_g_per_cm3": 6.55, "volume_Å3_per_atom": 22.33, "magnetic_order": "none", "dimensions_of_bonding": 3, "is_polar": true, "nearest_neighbours_Å": {"Ni–In": 2.65, "Ca–Ni": 2.96, "Sr–Ni": 2.98}, "neighbours": {"Sr": "3 Ni (1 at 2.98 and 2 at 3.24 Å) and 10 In (4 at 3.38, 2 at 3.45 and 4 at 3.50 Å)", "Ca": "3 Ni (1 at 2.96 and 2 at 3.25 Å) and 10 In (4 at 3.34, 2 at 3.41 and 4 at 3.49 Å)", "Ni1": "6 In (2 at 2.69 and 4 at 2.75 Å) and 3 Sr (1 at 2.98 and 2 at 3.24 Å)", "Ni2": "6 In (2 at 2.65 and 4 at 2.71 Å) and 3 Ca (1 at 2.96 and 2 at 3.25 Å)", "In1": "3 Ni (1 at 2.65 and 2 at 2.75 Å), 4 In (1 at 3.06, 2 at 3.07 and 1 at 3.47 Å), 2 Ca at 3.34 Å and 3 Sr (1 at 3.45 and 2 at 3.50 Å)", "In2": "3 Ni (1 at 2.69 and 2 at 2.71 Å), 4 In (1 at 2.93, 2 at 3.07 and 1 at 3.47 Å), 2 Sr at 3.38 Å and 3 Ca (1 at 3.41 and 2 at 3.49 Å)"}, "lowest_mixture_of_other_formulas": [{"formula": "CaIn2", "space_group": "P6_3/mmc", "share_of_atoms": 0.375, "formation_energy_eV_per_atom": -0.594, "structure_is_from": "the Materials Project"}, {"formula": "SrIn2", "space_group": "P6_3/mmc", "share_of_atoms": 0.375, "formation_energy_eV_per_atom": -0.621, "structure_is_from": "the Materials Project"}, {"formula": "Ni", "share_of_atoms": 0.25}], "energy_above_that_mixture_meV_per_atom": 35}, "notes_on_the_results": {"notes": ["The formation energy is relative to fcc Sr (ferromagnetic in r²SCAN, unlike the real metal; the moments lower that metal by about 8 meV per Sr atom), fcc Ca, ferromagnetic fcc Ni and tetragonal In.", "No lower state came from starting with parallel or opposed spins."]}, "run_times": {"relaxation_and_ground_state": ["The learned potential PET-OMat, first guess at the structure, which DFT may not use (8 atoms): 9 s on 4 vCPUs (AMD EPYC).", "r²SCAN single point, 8 runs (8 atoms): from 14 s (256 k-points, light settings) to 33 s (540 k-points) on 4 vCPUs (AMD EPYC), summing to 3.3 min.", "r²SCAN single point, 4 runs (16 atoms, spin-polarised, light settings): from 16 s (120 k-points) to 20 s (128 k-points) on 16 vCPUs (AMD EPYC), summing to 71 s.", "r²SCAN relaxation, 2 runs (8 atoms): 15 s (240 k-points, 6 steps) and 18 s (540 k-points, 4 steps) on 16 vCPUs (AMD EPYC).", "r²SCAN single point with band energies (8 atoms, 240 k-points, bands at 244 k-points): 19 s on 16 vCPUs (AMD EPYC).", "Together these used 46 vCPU-minutes."]}}